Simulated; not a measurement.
{"formula": "Pb9As4S15", "space_group": "R3m", "property": "band gap under pressure", "method": {"name": "r²SCAN+rVV10, from cells of slightly less and more volume with the shape and atoms relaxed, at 0 K", "program": "dft", "known_error": "In our tests of r²SCAN on nine mostly stiff crystals without moments, the gap's dE/d ln V was on average 1.0 eV from the measured one and its dE/dP 7 meV per GPa, though a soft crystal's error per GPa can be many times that."}, "notes": ["The slopes leave out spin–orbit coupling, which can change them.", "The remaining notes are on the crystal's structure and ground state.", "Without spin–orbit coupling, the gap in r²SCAN+rVV10 of a compound of Pb, Bi or Po can be far wider than the real one, as it is in PbTe and Bi₂Te₃.", "With spin–orbit coupling a gap in r²SCAN+rVV10 is usually too narrow, so it needn't be nearer the real one than the gap without."], "caution": "The crystal's structure or ground state is in some doubt; see the notes after the results.", "structure": {"cell": {"a": 17.784, "c": 7.796}, "sites": [["Pb", "9b", 0.0866, 0.9134, 0], ["Pb", "18c", 0.1083, 0.4228, 0.1564], ["As", "3a", 0, 0, 0.5485], ["As", "9b", 0.1887, 0.8113, 0.7117], ["S", "9b", 0.1487, 0.8513, 0.2618], ["S", "9b", 0.2487, 0.7513, 0.8768], ["S", "9b", 0.2687, 0.7313, 0.3542], ["S", "18c", 0.0326, 0.42, 0.5]], "relaxed_in": "r²SCAN+rVV10", "starting_structure": "a measured one from the Crystallography Open Database"}, "values": {"gap_slope_with_pressure_meV_per_GPa": null, "gap_slope_with_log_volume_eV": null, "least_direct_gap_slope_with_log_volume_eV": 2.88, "hydrostatic_bulk_modulus_GPa": 34.9}, "ground_state": {"method": "r²SCAN+rVV10", "program": "dft", "energy_above_hull_meV_per_atom": 3, "band_gap_eV": 1.81, "band_gap_with_spin_orbit_eV": 1.55, "magnetic_order": "none"}, "notes_on_the_results": {"notes": ["With 2% less and more volume (steps of 0.02 in ln V), and the shape and atoms relaxed, the pressure changes by +0.75 and −0.65 GPa, which is a bulk modulus of 34.9 GPa. Each 1% of volume changes a by 0.26% and c by 0.48%.", "The r²SCAN+rVV10 gap changes by −53 meV when squeezed and by +28 meV when stretched. Those make no single slope, as the bottom of the conduction bands moves to another k-point when stretched. The squeezed side alone gives a dE/d ln V of 2.66 eV and the stretched side 1.39, and neither counts as a result.", "The least direct gap changes by −59 meV when squeezed and by +57 meV when stretched, so its dE/d ln V is 2.88 eV and its dE/dP is −82.6 meV per GPa.", "The remaining notes are on the crystal's structure and ground state.", "The ground state's band edges weren't searched for again with spin–orbit coupling, so its gap with that may be too wide."]}, "run_times": {"this_property": ["r²SCAN+rVV10 relaxation in a fixed cell, 5 runs (28 atoms, 80 k-points): from 25 s (1 step) to 66 s (6 steps) on 16 vCPUs (AMD EPYC), summing to 4.0 min.", "r²SCAN+rVV10 single point with band energies, 3 runs (28 atoms, 3×3×3 k-mesh, bands at 15 k-points): 15 to 17 s each on 16 vCPUs (AMD EPYC), summing to 47 s.", "Together these used 77 vCPU-minutes."]}}